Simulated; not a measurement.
{"formula": "MgMoO4", "space_group": "P2/c", "property": "formation and cohesive energy", "units": {"formation energy": "eV per atom", "cohesive energy": "eV per atom"}, "notes": ["These energies are for 0 K, without zero-point motion, and without spin–orbit coupling unless their method names it.", "The starting structure is a calculated one from the Materials Cloud three-dimensional crystals database, as copied in the data set Massive Atomic Diversity, with 12 atoms in the primitive cell.", "This is the dense wolframite form. The usual form is in C2/m, and is calculated apart.", "The ground states with a U are in PBE+U (U = 4.38 eV on Mo).", "A method without structure_from relaxed the crystal itself. Its time sums all of its runs on this crystal, with any search of magnetic orders. A method with structure_from starts from that ground state, whose runs its time leaves out, and so does one with relaxed_again_from, which then relaxes the crystal by its own method. Runs on elements and free atoms, which many crystals share, are mostly left out too. Machines differ, so like runs' times can differ severalfold. K-points are counted before symmetry."], "calculated": {"the local density approximation": [{"method": "LDA", "program": "dft", "notes": ["Its PAW files were made for PBE, and in tests two programs' LDA formation energies typically differed by 0.01 eV per atom, and by 0.02 in oxides."], "values": {"formation energy": -2.614}, "vCPU_hours": 0.072, "longest_run": "LDA single point (12 atoms, 72 k-points, spin-polarised): 19 s on 4 vCPUs (Intel Xeon)"}], "GGAs": [{"method": "BLYP", "program": "dft", "values": {"formation energy": -2.442}, "vCPU_hours": 0.094, "longest_run": "BLYP relaxation (12 atoms, 72 k-points, 8 steps): 22 s on 4 vCPUs (Intel Xeon)"}, {"method": "PBE", "program": "dft", "values": {"formation energy": -2.277}, "vCPU_hours": 0.097, "longest_run": "PBE relaxation (12 atoms, 72 k-points, 7 steps): 20 s on 4 vCPUs (Intel Xeon)"}, {"method": "PBEsol", "program": "dft", "values": {"formation energy": -2.34}, "vCPU_hours": 0.081, "longest_run": "PBEsol single point (12 atoms, 72 k-points, spin-polarised): 20 s on 4 vCPUs (Intel Xeon)"}, {"method": "revPBE", "program": "dft", "values": {"formation energy": -2.127}, "vCPU_hours": 0.092, "longest_run": "revPBE single point (12 atoms, 72 k-points, spin-polarised): 21 s on 4 vCPUs (Intel Xeon)"}, {"method": "RPBE", "program": "dft", "values": {"formation energy": -2.12}, "vCPU_hours": 0.089, "longest_run": "RPBE single point (12 atoms, 72 k-points, spin-polarised): 21 s on 4 vCPUs (Intel Xeon)"}], "GGAs with dispersion forces": [{"method": "PBE+D3", "program": "dft", "values": {"formation energy": -2.311}, "vCPU_hours": 0.097, "longest_run": "PBE+D3 relaxation (12 atoms, 72 k-points, 7 steps): 20 s on 4 vCPUs (Intel Xeon)"}, {"method": "revPBE+D3", "program": "dft", "values": {"formation energy": -2.202}, "vCPU_hours": 0.1, "longest_run": "revPBE+D3 relaxation (12 atoms, 72 k-points, 7 steps): 21 s on 4 vCPUs (Intel Xeon)"}], "meta-GGAs": [{"method": "r²SCAN", "program": "dft", "values": {"formation energy": -2.485, "cohesive energy": 5.6}, "vCPU_hours": 0.098, "longest_run": "r²SCAN single point (12 atoms, 300 k-points): 15 s on 4 vCPUs (AMD EPYC)"}, {"method": "r²SCAN+D3", "program": "dft", "values": {"formation energy": -2.505}, "vCPU_hours": 0.089, "longest_run": "r²SCAN+D3 relaxation (12 atoms, 72 k-points, 7 steps): 21 s on 4 vCPUs (Intel Xeon)"}, {"method": "r²SCAN+D4", "program": "dft", "values": {"formation energy": -2.534}, "vCPU_hours": 0.11, "longest_run": "r²SCAN+D4 relaxation (12 atoms, 72 k-points, 7 steps): 24 s on 4 vCPUs (Intel Xeon)"}, {"method": "r²SCAN+rVV10", "program": "dft", "values": {"formation energy": -2.53, "cohesive energy": 5.73}, "vCPU_hours": 0.11, "longest_run": "r²SCAN+rVV10 single point (12 atoms, 72 k-points, spin-polarised): 18 s on 4 vCPUs (Intel Xeon)"}], "functionals with a Hubbard U": [{"method": "PBE+U", "program": "dft", "is_fitted_to_such_measurements": true, "notes": ["The reference energies of O₂, F₂, Cl₂ and each metal with a U, and most values of U, were fitted to measured formation enthalpies, which may have included this crystal's."], "values": {"formation energy": -2.358}, "vCPU_hours": 0.12, "longest_run": "PBE+U relaxation (12 atoms, 72 k-points, 8 steps): 25 s on 4 vCPUs (Intel Xeon)"}], "hybrid functionals": [{"method": "B3LYP", "program": "dft", "values": {"formation energy": -2.484}, "vCPU_hours": 0.36, "longest_run": "B3LYP single point with band energies (12 atoms, 64 k-points, bands at 3 k-points): 30 s on 16 vCPUs (Intel Xeon)"}, {"method": "HSE06", "program": "dft", "values": {"formation energy": -2.278}, "vCPU_hours": 0.31, "longest_run": "HSE06 relaxation (12 atoms, 48 k-points, 6 steps): 34 s on 16 vCPUs (Intel Xeon)"}, {"method": "HSE06+D3", "program": "dft", "values": {"formation energy": -2.286}, "vCPU_hours": 0.32, "longest_run": "HSE06+D3 relaxation (12 atoms, 48 k-points, 6 steps): 24 s on 16 vCPUs (AMD EPYC)"}, {"method": "HSEsol", "program": "dft", "values": {"formation energy": -2.35}, "vCPU_hours": 0.51, "longest_run": "HSEsol relaxation (12 atoms, 48 k-points, 5 steps): 71 s on 16 vCPUs (AMD EPYC)"}, {"method": "PBE0", "program": "dft", "values": {"formation energy": -2.291}, "vCPU_hours": 0.34, "longest_run": "PBE0 relaxation (12 atoms, 48 k-points, 6 steps): 38 s on 16 vCPUs (Intel Xeon)"}, {"method": "r²SCAN0", "program": "dft", "values": {"formation energy": -2.433}, "vCPU_hours": 0.45, "longest_run": "r²SCAN0 relaxation (12 atoms, 48 k-points, 6 steps): 67 s on 16 vCPUs (Intel Xeon)"}, {"method": "r²SCANh", "program": "dft", "values": {"formation energy": -2.463}, "vCPU_hours": 0.28, "longest_run": "r²SCANh relaxation (12 atoms, 48 k-points, 6 steps): 30 s on 16 vCPUs (Intel Xeon)"}]}}